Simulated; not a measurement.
{"formula": "Ca2Ge3O8", "space_group": "C2/m", "property": "point defect", "of": {"defect": "Li on Ca's site"}, "method": {"name": "DD-RSH-CAM supercell at one k-point, with the atoms held where r²SCAN left them after a search in PBEsol, and corrected for its size", "program": "VASP 6.6.1, with our DFT code for the band gap and the permittivities, and pydefect 0.10.1 for the correction", "known_error": "Four deep acceptors' levels were 0.4 to 1.2 eV deeper than measured."}, "notes": ["Charges from +3 to −1 were calculated, in a supercell of 78 atoms whose images lie 9.8 Å apart. There, at one mean-value k-point, away from Γ, VASP relaxed 15 defect structures with PBEsol, and then, with r²SCAN, the best at each charge that the defect held. A relaxation stops, often at its first step in the second functional, once it is predicted to gain under 4 meV more in the first or 8 meV in the second, and that gain is counted. One that runs out of steps may have up to 50 meV left. The size correction (after Kumagai and Oba) uses a static permittivity of 8.2 to 12.4 by axis.", "VASP then ran DD-RSH-CAM on four of the defect's structures and on the perfect cell, with the atoms held. Those are the states that were stable in r²SCAN or might become so, and the hybrid hasn't tested any other charge. The valence-band top is the perfect cell's highest level, moved by r²SCAN's step from its k-point to the true top, and the gap of 6.9 eV is DD-RSH-CAM's by our DFT code. DD-RSH-CAM's share of exact exchange falls from 100% at short range to 29% at long range, which is the inverse of the crystal's electronic permittivity, and is half way between at 0.3 Å.", "This Li has no valence electron left to give once the defect's charge is −1, so at +1 the further holes are on the host's atoms. Only the nearest neighbours are listed, so longer bonds may be left out.", "The remaining notes are on the crystal's structure and ground state.", "The gap in r²SCAN is typically 20 to 30% too narrow, by our tests."], "caution": "Some of these results are doubtful; see the notes after them.", "structure": {"cell": {"a": 11.143, "b": 5.88, "c": 4.92, "beta": 110.17}, "sites": [["Ca", "4i", 0.2771, 0, 0.8354], ["Ge", "2a", 0, 0, 0], ["Ge", "4h", 0, 0.2642, 0.5], ["O", "4i", 0.0972, 0, 0.4031], ["O", "4i", 0.3948, 0, 0.5387], ["O", "8j", 0.0983, 0.2205, 0.8899]], "relaxed_in": "r²SCAN", "starting_structure": "a calculated one from the Open Quantum Materials Database"}, "values": {"host_band_gap_eV": 6.86, "stable_charges": [1, 0, -1], "transition_levels": [{"charges": "+1/0", "above_valence_band_eV": 2.02, "below_conduction_band_eV": 4.85}, {"charges": "0/-1", "above_valence_band_eV": 2.26, "below_conduction_band_eV": 4.6}]}, "ground_state": {"method": "r²SCAN", "program": "our DFT code", "energy_above_hull_meV_per_atom": 18, "magnetic_order": "none"}, "notes_on_the_results": {"notes": ["As the Fermi level rises through the gap, the defect's charge goes from +1 to 0, then −1. (+1/0) lies 2.02 eV above the valence-band top and 4.85 eV below the conduction-band bottom. (0/−1) lies 2.26 eV above the valence-band top and 4.60 eV below the conduction-band bottom.", "Counting from the valence-band top, the study from r²SCAN's energies, in HSE06's gap of 5.1 eV, has (+1/0) unsettled at 0.06 eV; (0/−1) at 1.58 eV. That puts (0/−1) 3.48 eV below HSE06's conduction-band bottom. That study's energy at a charge of 0 isn't plain r²SCAN's, whose self-interaction tends to spread a carrier. The trapped hole's energy is taken from its orbital, as calculated in the same structure without that carrier.", "At a charge of −1, it has 3 O at 1.97 to 2.00 Å, where Ca had 6 O at 2.27 to 2.47 Å (of which 3 O are now 2.77 to 2.97 Å away), and lies 0.5 Å off the site. At a charge of 0, with one unpaired electron and 88% of the atoms' spin on two O, it has 3 O at 1.92 to 1.95 Å, where Ca had 6 O at 2.27 to 2.47 Å (of which 3 O are now 2.94 to 2.98 Å away), and lies 0.7 Å off the site. At a charge of +1, it has 5 O at 2.02 to 2.47 Å, where Ca had 6 O at 2.27 to 2.47 Å (of which 1 O is now 2.87 Å away), and lies 0.3 Å off the site, and one O atom has moved 1.2 Å off its site, and two O have formed a bond of 1.53 Å.", "At a charge of +1, DD-RSH-CAM leaves a force of 1.5 eV/Å, net of any in the perfect cell, on an atom, so that state might gain up to some tenths of an eV by relaxing. With self-interaction taken out, the study in r²SCAN traps a hole 1.58 eV from the valence-band top, at a charge of 0. Methods can differ by half an eV or more on such a carrier, even on one structure.", "The charge 0 is stable by only 0.12 eV, which is within this method's error, so it may not be stable at all. In the study in r²SCAN, the last hole at a charge of +1 is bound hardly more deeply, if at all, than one that traps itself in the perfect crystal, which gains 0.81 eV with its self-interaction avoided. So it may belong or pass to the host, and that charge may not be stable. In our tests on nine oxides of Zn, Cd or main-group metals, DD-RSH-CAM's gap was always wider than the measured one, by 0.7 eV on average. So this gap may be too wide, and levels may lie nearer one edge or both than is given."]}, "run_times": {"this_property": ["Our DFT code, r²SCAN DFPT permittivity and Born charges with their ground state (13 atoms, 60 k-points, further k-points of its own for the field's response): 11 s on 16 vCPUs (AMD EPYC).", "Our DFT code, RPA@r²SCAN dielectric matrix at one q-point with its ground state (13 atoms, 4 k-points, 631 empty bands, 150 eV screening cutoff): 8 s on 16 vCPUs (AMD EPYC).", "Our DFT code, DD-RSH-CAM single point (13 atoms, 32 k-points): 1.7 min on 16 vCPUs (AMD EPYC 7R43).", "Our DFT code, DD-RSH-CAM's screened stand-in single point with band energies (13 atoms, 32 k-points, bands at 4 k-points): 63 s on 16 vCPUs (AMD EPYC).", "Our DFT code, r²SCAN single point (13 atoms, 60 k-points): 5 s on 4 vCPUs (Intel Xeon).", "Our DFT code, HSE06 single point with band energies (13 atoms, 32 k-points, bands at 4 k-points): 42 s on 16 vCPUs (AMD EPYC).", "Our DFT code, r²SCAN single point with band energies (13 atoms, 135 k-points, bands at 4 k-points): 11 s on 4 vCPUs (AMD EPYC).", "Our DFT code, r²SCAN DFPT Γ-point phonons, permittivity and Born charges with their ground state (13 atoms, 60 k-points, further k-points of its own for the field's response): 46 s on 4 vCPUs (Intel Xeon 6975P-C).", "pydefect, finite-size charge corrections, 23 runs: 2 to 3 s each on 4 vCPUs, summing to 59 s.", "Its runs, timed or not, include those on the perfect crystal, and the semilocal search for the defect's structures."]}}